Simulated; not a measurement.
{"formula": "TlI", "space_group": "Cmcm", "property": "surface energy and band edges", "of": {"face": "(0 1 0)", "termination": "Tl, with I at 0.43 Å beneath it as cut"}, "method": {"name": "r²SCAN+rVV10 on a slab, with HSE06 for the band edges that are marked so", "program": "dft", "known_error": "In our tests on ten faces, ionisation energies were on average 0.4 eV off in HSE06 and 0.8 in r²SCAN, and up to 1.1 and 1.7 too low (MgO), and seven faces' affinities 0.3 and 0.4 eV off on average, and up to 0.9 and 1.2; the surface energy is untested."}, "notes": ["The slab is bare and stoichiometric. A learned potential (PET-OMat) chose its cut and starting positions, from which r²SCAN+rVV10 relaxed it, with its middle held. A reconstruction may have been missed.", "The remaining notes are on the crystal's structure and ground state.", "Without spin–orbit coupling, the gap in r²SCAN+rVV10 of a halide of Tl or Pb is typically about 10% too narrow.", "With spin–orbit coupling a gap in r²SCAN+rVV10 is usually too narrow, so it needn't be nearer the real one than the gap without."], "structure": {"cell": {"a": 4.598, "b": 12.843, "c": 5.174}, "sites": [["Tl", "4c", 0, 0.1041, 0.25], ["I", "4c", 0, 0.3625, 0.25]], "relaxed_in": "r²SCAN+rVV10", "starting_structure": "a measured one from the Crystallography Open Database", "slab": {"atoms": 12, "thickness_A": 19.3, "surface_cell": {"a": 4.6, "b": 5.17, "gamma": 90.0}}}, "values": {"surface_energy_J_per_m2": 0.2, "ionisation_energy_eV": 5.29, "electron_affinity_eV": 2.89, "ionisation_energy_hse06_eV": 5.39, "electron_affinity_hse06_eV": 2.77, "gap_at_face_eV": 2.4, "tensile_surface_stress_averaged_over_directions_N_per_m": 0.0, "outer_atoms_move_out_from_slab_middle_A": {"Tl": -0.07}}, "measured": ["Measured on TlI (Cmcm): electron affinity 3 eV (p-type).", "Measured on TlI (Cmcm): ionisation energy 5.6 eV (p-type)."], "ground_state": {"method": "r²SCAN+rVV10", "program": "dft", "energy_above_hull_meV_per_atom": 0, "magnetic_order": "none"}, "notes_on_the_results": {"notes": ["The cut breaks only long contacts, 16.8 Tl–I (3.86 Å) and 8.4 Tl–Tl (3.72 Å) per nm², for the two new faces together.", "The values leave out spin–orbit coupling, which takes the crystal's gap from 2.40 to 1.87 eV, and can move both band edges."]}, "run_times": {"this_property": ["The learned potential PET-OMat, first guess at the structure, which DFT may not use (4 atoms): 9 s on 4 vCPUs (AMD EPYC).", "The learned potential PET-OMat, screening and relaxations of candidate slabs, 3 runs (at most 128 atoms): from 20 s (1 face) to 62 s (12 faces) on 16 vCPUs (Intel Xeon), summing to 1.7 min.", "r²SCAN+rVV10 relaxation in a fixed cell (8 atoms, 16 k-points, cell with vacuum, 3 steps): 16 s on 4 vCPUs (Intel Xeon).", "r²SCAN+rVV10 relaxation in a fixed cell, 9 runs (cell with vacuum): from 6 s (12 atoms, 16 k-points, 5 steps) to 48 s (32 atoms, 6 k-points, 4 steps) on 16 vCPUs, summing to 4.2 min.", "r²SCAN+rVV10 single point, 13 runs: from 5 s (4 atoms, 75 k-points) to 50 s (24 atoms, 4 k-points, cell with vacuum) on 4 vCPUs (Intel Xeon), summing to 4.4 min.", "r²SCAN+rVV10 single point, 6 runs (9 k-points, cell with vacuum): from 13 s (20 atoms) to 38 s (32 atoms) on 16 vCPUs (Intel Xeon), summing to 2.3 min.", "r²SCAN+rVV10 single point with band energies, 5 runs (cell with vacuum): from 14 s (12 atoms, 20 k-points, bands at 28 k-points) to 75 s (32 atoms, 9 k-points, bands at 17 k-points) on 16 vCPUs (Intel Xeon), summing to 4.1 min.", "r²SCAN+rVV10 single point with band energies, 2 runs (4 atoms, bands at 1 k-point): 5 s (48 k-points) and 8 s (75 k-points) on 4 vCPUs (Intel Xeon).", "HSE06 single point with band energies (4 atoms, 75 k-points, bands at 7 k-points): 17 s on 16 vCPUs (Intel Xeon).", "HSE06 single point, 5 runs (cell with vacuum): from 12 s (8 atoms, 9 k-points) to 54 s (24 atoms, 4 k-points) on 16 vCPUs (Intel Xeon), summing to 2.9 min.", "Together these used 4.5 vCPU-hours.", "These runs were for 5 cuts of its faces together."]}}